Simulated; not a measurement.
{"formula": "TaVIr2", "space_group": "P4/mmm", "property": "orbital make-up of the electronic states", "method": {"name": "r²SCAN, with Löwdin's projections of the states", "program": "our DFT code", "known_error": "In our tests on 61 crystals, our DFT code and VASP agreed within 0.05 eV on a centre and 1 point on a share nine times in ten, but another choice of orbitals often changes a share by 10 to 60% of itself, and typically moves a centre by 0.1 eV, or by 0.3 for an early metal's d and 0.7 for a metal's p."}, "notes": ["Our DFT code projects the states on free atoms' orbitals, made orthogonal by Löwdin's method, and our own script averages over energy, so counts and shares are approximate.", "A shell's centre is the mean energy of the middle 80% of its filled states, over all its element's atoms, and its marks are the means around their 10% and 90% points. Its count includes its share of the bonds, so a formally empty shell has one too.", "Energies are from the Fermi level, and states are counted down to −12 eV, or −17 for Ta 5d and V 3d. A shell may have gaps between its marks, so its centre is a mean and needn't be a level. Weight in a distant band can pull a mark far out, and the centre too.", "Densities of states are of both spins, and are converged to about 5%, except beside narrow peaks and in dips. Those at the Fermi level are averaged over about 0.1 eV, so beside a steep edge they take in its tail.", "The rest of the states lies in shells that aren't named, such as most elements' outer s, or in no orbital, as between the atoms. Most metals' empty p shells aren't projected on, so their neighbours' counts and shares take in part of that weight.", "These states are calculated without spin–orbit coupling, which would split Ir 5d and Ta 5d.", "The remaining notes are on the crystal's structure and ground state.", "r²SCAN can give a metal moments that are too large, or that the real one lacks, and can choose the wrong order."], "caution": "The crystal's structure or ground state is in some doubt; see the notes after the results.", "values": {"filled_shells": {"Ta 5d": {"electrons_per_atom": 3.9, "centre_eV": -3.35, "lower_mark_eV": -5.9, "upper_mark_eV": -0.7}, "V 3d": {"electrons_per_atom": 3.8, "centre_eV": -2.04, "lower_mark_eV": -5.1, "upper_mark_eV": -0.4}, "Ir 5d": {"electrons_per_atom": 7.9, "centre_eV": -3.5, "lower_mark_eV": -5.6, "upper_mark_eV": -1.3}}, "states_at_the_fermi_level_per_eV_per_atom": 0.59, "mean_states_per_eV_per_atom_in_ranges_from_the_fermi_level": {"−1.5 to 0 eV": 0.89, "−0.3 to 0 eV": 0.61, "0 to 0.3 eV": 0.64, "0 to 1.5 eV": 0.71}, "shares_at_the_fermi_level_percent": {"V 3d": 43, "Ir 5d": 25, "Ta 5d": 20, "the rest": 13}, "states_at_the_fermi_level_per_eV_per_atom_of_its_element": {"Ta 5d": 0.46, "V 3d": 1.01, "Ir 5d": 0.29}}, "structure": {"cell": {"a": 3.996, "c": 3.738}, "sites": [["Ta", "1a", 0, 0, 0], ["V", "1c", 0.5, 0.5, 0], ["Ir", "2e", 0, 0.5, 0.5]], "relaxed_in": "r²SCAN", "starting_structure": "a calculated one from the Alexandria database"}, "ground_state": {"method": "r²SCAN", "program": "our DFT code", "energy_above_hull_meV_per_atom": 17, "magnetic_order": "antiferromagnetic"}, "notes_on_the_results": {"notes": ["Within 1.5 eV of the Fermi level the density of states, per eV and atom and averaged over about 0.1 eV, is highest (1.29) at −0.90 eV. Within 1.5 eV of the Fermi level it is lowest (0.53) at +0.45 eV.", "The remaining notes are on the crystal's structure and ground state.", "In its magnetic order, a distortion strains the crystal by up to 0.4%, which is averaged out in the structure that is given."]}, "run_times": {"this_property": ["Our DFT code, r²SCAN single point with density of states (8 atoms, 441 k-points, 2,304-point k-mesh for the density of states, spin-polarised): 19 s on 16 vCPUs (AMD EPYC)."]}}